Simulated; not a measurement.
{"formula": "Ni14GeAs", "space_group": "P4/mmm", "property": "orbital make-up of the electronic states", "method": {"name": "r²SCAN, with Löwdin's projections of the states", "program": "our DFT code", "known_error": "In our tests on 61 crystals, our DFT code and VASP agreed within 0.05 eV on a centre and 1 point on a share nine times in ten, but another choice of orbitals often changes a share by 10 to 60% of itself, and typically moves a centre by 0.1 eV, or by 0.3 for an early metal's d and 0.7 for a metal's p."}, "notes": ["Our DFT code projects the states on free atoms' orbitals, made orthogonal by Löwdin's method, and our own script averages over energy, so counts and shares are approximate.", "A shell's centre is the mean energy of the middle 80% of its filled states, over all its element's atoms, and its marks are the means around their 10% and 90% points. Its count includes its share of the bonds, so a formally empty shell has one too.", "Energies are from the Fermi level, and states are counted down to −12 eV, or −17 for Ge 4s, Ge 4p, As 4s and As 4p. A shell may have gaps between its marks, so its centre is a mean and needn't be a level. Weight in a distant band can pull a mark far out, and the centre too.", "Densities of states are of both spins, and are converged to about 5%, except beside narrow peaks and in dips. Those at the Fermi level are averaged over about 0.1 eV, so beside a steep edge they take in its tail.", "The rest of the states lies in shells that aren't named, such as most elements' outer s, or in no orbital, as between the atoms. Most metals' empty p shells aren't projected on, so their neighbours' counts and shares take in part of that weight.", "The remaining notes are on the crystal's structure and ground state.", "r²SCAN can give a metal moments that are too large, or that the real one lacks, and can choose the wrong order."], "caution": "The crystal's structure or ground state is in some doubt; see the notes after the results.", "structure": {"cell": {"a": 4.983, "c": 6.996}, "sites": [["Ni", "1a", 0, 0, 0], ["Ni", "1c", 0.5, 0.5, 0], ["Ni", "2e", 0, 0.5, 0.5], ["Ni", "2f", 0, 0.5, 0], ["Ni", "8r", 0.2498, 0.2498, 0.2455], ["Ge", "1b", 0, 0, 0.5], ["As", "1d", 0.5, 0.5, 0.5]], "relaxed_in": "r²SCAN", "starting_structure": "a calculated one from the Alexandria database"}, "values": {"filled_shells": {"Ni 3d": {"electrons_per_atom": 8.8, "centre_eV": -2.26, "lower_mark_eV": -4.3, "upper_mark_eV": -0.7}, "Ge 4s": {"electrons_per_atom": 1.5, "centre_eV": -10.08, "lower_mark_eV": -11.2, "upper_mark_eV": -3.9}, "Ge 4p": {"electrons_per_atom": 3.2, "centre_eV": -5.01, "lower_mark_eV": -7.5, "upper_mark_eV": -1.9}, "As 4s": {"electrons_per_atom": 1.7, "centre_eV": -12.71, "lower_mark_eV": -13.8, "upper_mark_eV": -5.1}, "As 4p": {"electrons_per_atom": 3.7, "centre_eV": -5.78, "lower_mark_eV": -7.8, "upper_mark_eV": -2.3}}, "states_at_the_fermi_level_per_eV_per_atom": 1.0, "mean_states_per_eV_per_atom_in_ranges_from_the_fermi_level": {"−1.5 to 0 eV": 1.71, "−0.3 to 0 eV": 1.03, "0 to 0.3 eV": 1.12, "0 to 1.5 eV": 0.59}, "shares_at_the_fermi_level_percent": {"Ni 3d": 91, "As 4p": 2, "Ge 4p": 1, "the rest": 6}, "states_at_the_fermi_level_per_eV_per_atom_of_its_element": {"Ni 3d": 1.04, "Ge 4s": 0.066, "Ge 4p": 0.2, "As 4s": 0.078, "As 4p": 0.26}}, "ground_state": {"method": "r²SCAN", "program": "our DFT code", "energy_above_hull_meV_per_atom": 45, "magnetic_order": "ferromagnetic", "kind_of_order_is_decided_in_this_method": false}, "notes_on_the_results": {"notes": ["Within 1.5 eV of the Fermi level the density of states, per eV and atom and averaged over about 0.1 eV, is highest (2.74) at −1.05 eV. Within 1.5 eV of the Fermi level it is lowest (0.32) at the upper end of that range.", "The remaining notes are on the crystal's structure and ground state.", "The magnetic order is undecided, since the lowest states are too close to rank with confidence."]}, "run_times": {"this_property": ["Our DFT code, r²SCAN single point with density of states (16 atoms, 245 k-points, 1,690-point k-mesh for the density of states, spin-polarised): 87 s on 16 vCPUs (AMD EPYC)."]}}